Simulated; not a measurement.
{"formula": "SrLaGa3O7", "space_group": "Cmm2", "property": "electric field gradients and quadrupole couplings", "method": {"name": "r²SCAN", "program": "dft", "known_error": "In our tests on 74 crystals, 83 quadrupole couplings of various elements lay typically 10% from the measured ones, and within 25% four times in five, though small ones can be far off."}, "notes": ["The gradients are for atoms at rest. Vzz is the tensor's principal value of largest size. A coupling is the size of eQVzz/h, for the isotope's tabulated quadrupole moment Q (Stone, IAEA, INDC(NDS)-0833, 2021). A site's number counts its element's sites in the structure's order.", "The remaining notes are on the crystal's structure and ground state.", "The gap in r²SCAN is typically 20 to 30% too narrow, by our tests."], "caution": "Some of these results are doubtful; see the notes after them.", "structure": {"cell": {"a": 11.395, "b": 11.372, "c": 5.336}, "sites": [["Sr", "4e", 0, 0.1616, 0], ["La", "4d", 0.3364, 0, 0.0173], ["Ga", "4c", 0.25, 0.25, 0.51], ["Ga", "4d", 0.144, 0, 0.4751], ["Ga", "4e", 0, 0.3565, 0.5426], ["O", "2a", 0, 0, 0.3273], ["O", "2b", 0, 0.5, 0.7067], ["O", "4d", 0.1485, 0, 0.8119], ["O", "4e", 0, 0.3683, 0.205], ["O", "8f", 0.1264, 0.2918, 0.7114], ["O", "8f", 0.2158, 0.1241, 0.305]], "relaxed_in": "r²SCAN", "starting_structure": "a calculated one from the Alexandria database"}, "values": {"sites": {"Sr": {"Vzz_1e21_V_per_m2": -8.04, "asymmetry": 0.24, "isotope": "87Sr", "quadrupole_coupling_size_MHz": 59.3, "highest_NQR_line_MHz": 9.84}, "La": {"Vzz_1e21_V_per_m2": -20.4, "asymmetry": 0.1, "isotope": "139La", "quadrupole_coupling_size_MHz": 102, "highest_NQR_line_MHz": 21.8}, "Ga1": {"Vzz_1e21_V_per_m2": -1.74, "asymmetry": 0.45, "Vzz_axis": "at 43° to its shortest bond (to O)", "isotope": "69Ga", "quadrupole_coupling_size_MHz": 7.2, "highest_NQR_line_MHz": 3.72}, "Ga2": {"Vzz_1e21_V_per_m2": -6.28, "asymmetry": 0.41, "Vzz_axis": "towards a neighbouring O", "isotope": "69Ga", "quadrupole_coupling_size_MHz": 26.0, "highest_NQR_line_MHz": 13.4}, "Ga3": {"Vzz_1e21_V_per_m2": -6.38, "asymmetry": 0.58, "Vzz_axis": "towards a neighbouring O", "isotope": "69Ga", "quadrupole_coupling_size_MHz": 26.4, "highest_NQR_line_MHz": 13.9}, "O1": {"Vzz_1e21_V_per_m2": 5.54, "asymmetry": 0.72, "isotope": "17O", "quadrupole_coupling_size_MHz": 3.43, "highest_NQR_line_MHz": 0.95}, "O2": {"Vzz_1e21_V_per_m2": -4.01, "asymmetry": 0.77, "isotope": "17O", "quadrupole_coupling_size_MHz": 2.48, "highest_NQR_line_MHz": 0.681}, "O3": {"Vzz_1e21_V_per_m2": 6.69, "asymmetry": 0.06, "isotope": "17O", "quadrupole_coupling_size_MHz": 4.14, "highest_NQR_line_MHz": 1.24}, "O4": {"Vzz_1e21_V_per_m2": 7.05, "asymmetry": 0.09, "isotope": "17O", "quadrupole_coupling_size_MHz": 4.36, "highest_NQR_line_MHz": 1.31}, "O5": {"Vzz_1e21_V_per_m2": -5.3, "asymmetry": 0.81, "isotope": "17O", "quadrupole_coupling_size_MHz": 3.28, "highest_NQR_line_MHz": 0.895}, "O6": {"Vzz_1e21_V_per_m2": -5.02, "asymmetry": 0.84, "isotope": "17O", "quadrupole_coupling_size_MHz": 3.11, "highest_NQR_line_MHz": 0.844}}}, "ground_state": {"method": "r²SCAN", "program": "dft", "energy_above_hull_meV_per_atom": 0, "magnetic_order": "none"}, "notes_on_the_results": {"notes": ["By Löwdin's projections, Ga1's p orbital along the axis of Vzz holds 0.44 electrons, and the two across it 0.42 each on average; Ga2's p orbital along the axis of Vzz holds 0.46 electrons, and the two across it 0.43 each on average; Ga3's p orbital along the axis of Vzz holds 0.46 electrons, and the two across it 0.43 each on average. These counts move charge from anions to cations, so they compare only between sites with like neighbours, and to about 0.03 electron. In our tests an imbalance of under 0.2 electron followed the gradient poorly.", "Where the asymmetry is near 1, Vzz's sign and axis say little."]}, "run_times": {"this_property": ["r²SCAN single point with electric field gradients (24 atoms, 128 k-points): 25 s on 16 vCPUs (AMD EPYC).", "r²SCAN single point (24 atoms, 128 k-points): 27 s on 16 vCPUs (AMD EPYC).", "Together these used 14 vCPU-minutes."]}}